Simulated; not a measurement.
{"formula": "Nb2As", "space_group": "Pnma", "property": "optical response and colour of a metal", "method": {"name": "r²SCAN", "program": "dft", "known_error": "In our tests on 21 metals, its reflectance near 633 nm missed the measured one by 4 percentage points in the median, but by 19 to 28 in copper, TiN and AuAl₂, and in an earlier test by 38 in VN."}, "notes": ["The spectrum is that of independent particles, without local fields or spin–orbit coupling. The free electrons' damping isn't calculated, but taken as 0.1 eV. The transitions between bands are smeared by 0.1 eV, and their lifetimes, which would smooth peaks and dips, are left out.", "A reflectance is a flat surface's at normal incidence, and the colour is that of its mirror reflection in daylight. They and ε are means over polarisations. The film is free-standing and has that mean ε, and the sunlight is AM1.5G. The sphere is far smaller than the wavelength, and a value for a range is a mean over photon energy.", "The lowest plasmon is taken as the first energy at which ε₁ rises through zero with an ε₂ under 2, or under 5 if that zero is sharp. The strongest peak of energy loss can lie far higher. Over 8 eV ε₁ often grazes zero, so the plasmon can be many eV wide, and another zero could have counted. Its energy hasn't been tested against measurement."], "values": {"unscreened_plasma_energy_of_free_electrons_eV": 3.97, "least_unscreened_plasma_energy_over_polarisations_eV": 3.59, "polarisation_of_plasmon_and_onset": "along a", "lowest_plasmon_eV": 21.11, "interband_onset_eV": null, "reflectance_percent": {"450 nm": 52, "550 nm": 55, "633 nm": 57, "650 nm": 58}, "permittivity_at_633_nm": {"ε1": -1.7, "ε2": 23}, "interband_ε2": {"0.5 eV": 99, "0.75 eV": 73, "1 eV": 46, "1.25 eV": 34, "1.5 eV": 25, "2 eV": 22, "3 eV": 16, "5 eV": 9.9}, "plasmonic_quality_−ε1/ε2_at_633_nm": 0.08, "colour_CIELAB": {"L*": 79, "a*": 1, "b*": 3, "C*": 3}, "sunlight_absorbed_by_an_opaque_piece_percent": 38, "daylight_through_a_10_nm_film_percent": 21, "width_of_hyperbolic_range_eV": 0.0, "absorption_of_a_small_sphere_in_water_um2_per_um3": {"400 to 700 nm": 14, "700 to 1350 nm": 4.6}, "mean_interband_ε2_from_800_to_2500_nm": 52}, "structure": {"cell": {"a": 6.867, "b": 3.522, "c": 8.445}, "sites": [["Nb", "4c", 0.0383, 0.25, 0.1632], ["Nb", "4c", 0.1433, 0.25, 0.5593], ["As", "4c", 0.2562, 0.25, 0.8531]], "relaxed_in": "r²SCAN", "starting_structure": "a calculated one from the Open Quantum Materials Database"}, "ground_state": {"method": "r²SCAN", "program": "dft", "energy_above_hull_meV_per_atom": 55, "magnetic_order": "none"}, "notes_on_the_results": {"notes": ["The free electrons' plasma energy is 3.97 eV (4.5 along a, 3.6 along b and 3.8 along c). The plasmon is given for light polarised along a, where the crystal conducts best. That polarisation's ε₁ first rises through zero at 1.80 eV, but with an ε₂ of 21 that is too damped to count as a plasmon. The lowest zero that is sharp, or has little loss, is the plasmon at 21.11 eV.", "For light polarised along a, the ε₂ of the transitions between bands is already over 1 at 0.3 eV, the lowest energy that is looked at, so no onset is given. A clear window, in which it stays under 1 just above the plasmon, is looked for only where the plasmon lies under 5 eV.", "At 633 nm, by axis, ε is 1.9 + 24i along a, −4.4 + 25i along b and −2.7 + 19i along c. Depending on the polarisation, it reflects 55% along a, 61% along b and 56% along c, a contrast of 5 points by the unrounded values.", "The absorption of a small sphere of it in water has no strong, clear peak between 0.5 and 5 eV, but rises to 51 μm² per μm³ by 5 eV. The sphere's plasmon needs ε₁ near −3.5 and a small ε₂.", "From 5.02 eV to 6.53 eV, ε₁ is negative for one polarisation and positive for another, and that is the widest of several such stretches. But to count as hyperbolic it has to be larger in size than ε₂ in both, and no such range is 0.05 eV wide. Within that stretch it comes nearest at 5.44 eV, where ε is −0.81 + 8.9i along a, −1.6 + 9.1i along b and 1.6 + 8.5i along c.", "The remaining notes are on the crystal's structure and ground state.", "The crystal lies 55 meV per atom above another structure of this formula, one built by analogy in space group Pnnm.", "Another structure of this formula, one from the Materials Project in space group Pmma, lies 50 meV per atom below the crystal."]}, "run_times": {"this_property": ["r²SCAN single point with independent-particle optics (12 atoms, 300 k-points, 150-point k-mesh for the optics, 187 bands, k·p interpolation between the k-points): 3.8 min on 4 vCPUs (Intel Xeon)."]}}